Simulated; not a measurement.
{"formula": "LiPaCl6", "space_group": "C2/m", "property": "electric field gradients and quadrupole couplings", "method": {"name": "r²SCAN+rVV10", "program": "dft", "known_error": "In our tests on 74 crystals, 83 quadrupole couplings of various elements lay typically 10% from the measured ones, and within 25% four times in five, though small ones can be far off."}, "notes": ["The gradients are for atoms at rest. Vzz is the tensor's principal value of largest size. A coupling is the size of eQVzz/h, for the isotope's tabulated quadrupole moment Q (Stone, IAEA, INDC(NDS)-0833, 2021). A site's number counts its element's sites in the structure's order. The gradients are calculated with harder PAW data than usual, which can change the gradients at elements other than Pa by about a tenth.", "Spin–orbit coupling is left out, which can move the gradients at and beside Pa. In our tests it moved some heavy elements' by next to nothing, and Bi's in Bi₂Se₃ by over half.", "The remaining notes are on the crystal's structure and ground state.", "Few compounds of Pa have been made, so a missing competing phase is likelier than usual.", "Where empty 5f levels set the gap, that in r²SCAN+rVV10 can be far narrower than a hybrid functional's, and we haven't tested it against measurement.", "With spin–orbit coupling a gap in r²SCAN+rVV10 is usually too narrow, so it needn't be nearer the real one than the gap without."], "caution": "Some of these results are doubtful; see the notes after them.", "values": {"sites": {"Li": {"Vzz_1e21_V_per_m2": 0.054, "asymmetry": 0.12, "isotope": "7Li", "quadrupole_coupling_size_MHz": 0.052, "highest_NQR_line_MHz": 0.026}, "Pa": {"Vzz_1e21_V_per_m2": 11.6, "asymmetry": 0.7, "Vzz_axis": "along b"}, "Cl1": {"Vzz_1e21_V_per_m2": 5.89, "asymmetry": 0.06, "isotope": "35Cl", "quadrupole_coupling_size_MHz": 11.6, "highest_NQR_line_MHz": 5.82}, "Cl2": {"Vzz_1e21_V_per_m2": -3.72, "asymmetry": 0.88, "isotope": "35Cl", "quadrupole_coupling_size_MHz": 7.35, "highest_NQR_line_MHz": 4.12}}}, "structure": {"cell": {"a": 6.364, "b": 10.959, "c": 6.354, "beta": 108.5}, "sites": [["Li", "2a", 0, 0, 0], ["Pa", "2d", 0, 0.5, 0.5], ["Cl", "4i", 0.2523, 0, 0.7445], ["Cl", "8j", 0.25, 0.3405, 0.753]], "relaxed_in": "r²SCAN+rVV10", "starting_structure": "a calculated one from the Alexandria database"}, "ground_state": {"method": "r²SCAN+rVV10", "program": "dft", "energy_above_hull_meV_per_atom": 0, "magnetic_order": "none"}, "notes_on_the_results": {"notes": ["Where the asymmetry is near 1, Vzz's sign and axis say little."]}, "run_times": {"this_property": ["r²SCAN+rVV10 single point with electric field gradients (8 atoms, 192 k-points, 800 eV cutoff): 3.6 min on 4 vCPUs (Intel Xeon)."]}}